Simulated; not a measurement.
{"formula": "Sr3Ag2In4", "space_group": "C2/m", "property": "orbital make-up of the electronic states", "method": {"name": "r²SCAN, with Löwdin's projections of the states", "program": "our DFT code", "known_error": "In our tests on 61 crystals, our DFT code and VASP agreed within 0.05 eV on a centre and 1 point on a share nine times in ten, but another choice of orbitals often changes a share by 10 to 60% of itself, and typically moves a centre by 0.1 eV, or by 0.3 for an early metal's d and 0.7 for a metal's p."}, "notes": ["Our DFT code projects the states on free atoms' orbitals, made orthogonal by Löwdin's method, and our own script averages over energy, so counts and shares are approximate.", "A shell's centre is the mean energy of the middle 80% of its filled states, over all its element's atoms, and its marks are the means around their 10% and 90% points. Its count includes its share of the bonds, so a formally empty shell has one too.", "Energies are from the Fermi level, and states are counted down to −12 eV, or −17 for In 5s and In 5p. A shell may have gaps between its marks, so its centre is a mean and needn't be a level. Weight in a distant band can pull a mark far out, and the centre too.", "Densities of states are of both spins, and are converged to about 5%, except beside narrow peaks and in dips. Those at the Fermi level are averaged over about 0.1 eV, so beside a steep edge they take in its tail.", "The rest of the states lies in shells that aren't named, such as most elements' outer s, or in no orbital, as between the atoms. Most metals' empty p shells aren't projected on, so their neighbours' counts and shares take in part of that weight.", "The empty d shell of Sr is projected on for the shares, and not for the counts.", "The d shell of Sr is wide enough to take in part of the neighbours' states, so its weight at the Fermi level can be too high.", "These states are calculated without spin–orbit coupling, which would split In 5p."], "values": {"filled_shells": {"Ag 4d": {"electrons_per_atom": 9.8, "centre_eV": -4.74, "lower_mark_eV": -5.2, "upper_mark_eV": -4.3}, "In 5s": {"electrons_per_atom": 1.4, "centre_eV": -5.35, "lower_mark_eV": -7.1, "upper_mark_eV": -2.1}, "In 5p": {"electrons_per_atom": 2.7, "centre_eV": -1.69, "lower_mark_eV": -5.1, "upper_mark_eV": -0.3}}, "states_at_the_fermi_level_per_eV_per_atom": 0.45, "mean_states_per_eV_per_atom_in_ranges_from_the_fermi_level": {"−1.5 to 0 eV": 0.57, "−0.3 to 0 eV": 0.56, "0 to 0.3 eV": 0.35, "0 to 1.5 eV": 0.35}, "shares_at_the_fermi_level_percent": {"In 5p": 58, "Sr 4d": 31, "In 5s": 2, "Ag 4d": 2, "the rest": 6}, "states_at_the_fermi_level_per_eV_per_atom_of_its_element": {"Sr 4d": 0.42, "Ag 4d": 0.043, "In 5s": 0.025, "In 5p": 0.58}}, "structure": {"cell": {"a": 11.835, "b": 4.913, "c": 9.584, "beta": 112.77}, "sites": [["Sr", "2a", 0, 0, 0], ["Sr", "4i", 0.3181, 0, 0.3567], ["Ag", "4i", 0.4066, 0, 0.7362], ["In", "4i", 0.0187, 0, 0.3564], ["In", "4i", 0.2574, 0, 0.9165]], "relaxed_in": "r²SCAN", "starting_structure": "a calculated one from the Alexandria database"}, "ground_state": {"method": "r²SCAN", "program": "our DFT code", "energy_above_hull_meV_per_atom": 8, "magnetic_order": "none"}, "notes_on_the_results": {"notes": ["Within 1.5 eV of the Fermi level the density of states, per eV and atom and averaged over about 0.1 eV, is highest (0.82) at −0.60 eV. It stays above half of that from −1.33 to +0.08 eV. Within 1.5 eV of the Fermi level it is lowest (0.24) at +0.40 eV."]}, "run_times": {"this_property": ["Our DFT code, r²SCAN single point with density of states, 2 runs (9 atoms, 8×8×8 k-mesh, 15×15×15 k-mesh for the density of states): 72 to 83 s each on 16 vCPUs (AMD EPYC).", "Of these, the runs added for the analysis of the shells (methods run: r²SCAN) used 22 vCPU-minutes.", "Of these, the runs added for the analysis of the Fermi level (methods run: r²SCAN) used 19 vCPU-minutes.", "A calculation may also rest on runs that weren't added for it."]}}